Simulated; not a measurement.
{"material": "amorphous SiO₂/largely crystalline HfO₂ with an oxide layer of 50% Ac and 50% Hg", "family": "dipole layers between amorphous silica and largely crystalline hafnia", "design": {"dopant": "Hg", "codopant": "Ac", "share": 50}, "added_cations_1e14_per_cm2": {"Ac": 3.63, "Hg": 3.63}, "method": "Learned potentials made this structure. NEP89 quenched the two films, and PET-MAD relaxed them, and then, with every mass set to 25 u, melted the middle of the stack at 5000 K, held it at 3200 K for 4.5 ps, cooled it to 1400 K in 9 ps and then to 100 K, and relaxed it. r²SCAN at 500 eV (PAW, Γ point, dipole correction) then relaxed it for up to 12 steps, towards 0.12 eV/Å. Atoms tagged 0 stayed where the potentials put them, and those tagged 2 moved as one body. The undoped stacks' and crystalline oxides' values were calculated beforehand in the DFT code, with the same PAW files. A threshold shift is the vacuum step of a blank, which is the same stack with a layer of HfO₂, less this stack's.", "check_against_measurements": "This method missed its check: for six elements, differences between mean shifts were 0.32 V off, where 0.25 was allowed and predicting no change gives 0.44. That supports a large change's direction, and not its size. The other quantities are unchecked. No measured shift was compared for Ac. No measured shift was compared for Hg.", "limits": "There is no silicon channel, gate metal or fixed charge, and the layer was put at the interface by hand. The potentials have no explicit long-range electrostatics. PET-MAD's energies favour large dipoles more than r²SCAN's do, so it probably exaggerates differences between layers. The slab's free faces can set its gap. The melt's height is fixed by an assumed volume for each oxide, which the added thickness mostly repeats.", "note": "This is one small glass. Its step scatters from glass to glass by 0.6 to 1.2 V, depending on the layer, so only the mean of many is a prediction. A state's shares are as the DFT code divides it among the atoms, and another division would give other shares.", "zero_of_the_shifts": "The blank only adds HfO₂ to HfO₂, which should shift nothing, yet its vacuum step lies 0.26 ± 0.05 V from that of the stack with no layer, for an unknown cause. So the zero of these shifts is unsure by about that much, and those from the blank were mostly more negative than the measured ones.", "r2SCAN": {"vacuum_step_hafnia_less_silica_eV": -1.203, "slab_gap_eV": 2.019, "highest_filled_state_shares": {"O": 0.77, "Si": 0.05, "Hf": 0.0, "Hg": 0.18, "Ac": 0.0}, "lowest_empty_state_shares": {"O": 0.53, "Si": 0.01, "Hf": 0.02, "Hg": 0.39, "Ac": 0.04}, "threshold_shift_V": -0.214, "largest_force_left_eV_per_angstrom": 2.437, "dopants": {"Ac": {"effective_coordination_number": 5.51, "oxygen_bond_angstrom": 2.534, "share_of_its_oxygens_on_Si": 0.4, "share_of_its_oxygens_on_Hf": 0.55}, "Hg": {"effective_coordination_number": 2.96, "oxygen_bond_angstrom": 2.137, "share_of_its_oxygens_on_Si": 0.58, "share_of_its_oxygens_on_Hf": 0.33}}, "Si_O_Si_bridges": 43, "oxygens_on_one_Si": 10, "O_O_bonds": 0}, "structure_from_the_learned_potentials": {"cell_angstrom": [10.5, 10.5, 30.0], "elements": "O O O O O O Si O O O O O Si Si O O Si O O Si O O Si Si O O O Si O Si Si O O O O O Si O O O Si O O Si Si Si O Si Si Si Si Si O O Si Si O O O O O Si O O Si O O O O O O O Hf O Hf Hf O Hf Hf Hf O Hf O O O O O O O Hf Hf O Hf Hf O O O O Hf O O O Hf O O O O Hf O O O O O Hf O O O Hf Hf Hf O Hf O O O Hf Hf O O O O O O O O O O Hf Hf O O O Hf O O O O Hg Ac O Hg Hg Hg O Ac O O Ac Ac O O O", "tags": "110111010000111101000011111101010110011010100010111110011111100110000001211121212222122121212111212211212112111221112111122221221122122221211122111111111111111111", "positions_angstrom": [[9.922, 2.266, 11.992], [2.972, 10.317, 13.853], [5.738, 10.232, 6.56], [7.204, 4.354, 18.709], [0.029, 6.198, 14.699], [3.81, 0.35, 11.204], [6.43, 6.566, 7.789], [2.277, 6.243, 13.152], [1.25, 0.537, 7.674], [0.655, 1.933, 5.553], [3.642, 8.702, 6.999], [6.142, 5.999, 9.31], [4.552, 3.089, 14.044], [5.11, 6.835, 10.307], [10.081, 1.272, 9.308], [4.584, 1.779, 13.115], [0.728, 7.141, 8.19], [2.267, 1.824, 9.675], [9.621, 7.134, 5.643], [8.644, 1.46, 8.528], [10.139, 5.967, 7.947], [3.02, 0.403, 5.881], [3.825, 5.813, 12.818], [7.883, 0.558, 13.517], [0.846, 8.713, 12.249], [8.846, 7.729, 12.741], [8.352, 4.746, 14.495], [1.31, 5.372, 14.148], [0.461, 9.756, 5.448], [9.095, 5.914, 15.447], [0.999, 1.764, 8.71], [4.296, 5.8, 11.285], [2.16, 6.698, 7.537], [0.891, 7.412, 9.783], [7.73, 3.595, 12.113], [4.944, 6.432, 7.074], [1.363, 0.512, 6.057], [8.007, 2.374, 9.764], [4.864, 6.662, 13.745], [7.773, 0.113, 8.302], [3.087, 0.398, 9.768], [8.379, 9.39, 6.131], [8.066, 2.049, 14.296], [7.14, 9.61, 7.188], [4.124, 10.233, 6.938], [3.674, 7.267, 7.709], [1.964, 1.796, 12.451], [10.28, 2.947, 6.538], [9.688, 8.984, 12.299], [7.629, 3.558, 13.719], [0.818, 8.82, 10.579], [8.396, 2.29, 11.351], [3.783, 4.25, 13.28], [0.056, 8.493, 7.594], [9.87, 8.713, 6.142], [3.296, 0.883, 12.658], [9.353, 10.234, 13.377], [9.747, 9.373, 10.682], [2.138, 4.98, 15.497], [0.788, 4.04, 13.37], [0.483, 1.785, 14.622], [9.252, 5.818, 6.591], [8.962, 2.128, 7.076], [5.775, 8.02, 11.104], [0.627, 2.436, 13.133], [9.746, 4.379, 5.947], [3.961, 7.389, 9.305], [6.796, 8.162, 7.852], [7.65, 5.815, 6.996], [4.055, 0.388, 8.432], [0.745, 3.134, 7.854], [1.955, 9.73, 9.895], [5.292, 6.63, 23.022], [1.791, 0.57, 17.036], [5.243, 0.331, 19.232], [8.932, 5.542, 18.997], [5.292, 2.746, 24.495], [7.096, 8.228, 20.42], [3.542, 4.042, 24.125], [1.81, 0.291, 19.152], [1.792, 2.747, 24.498], [7.043, 9.293, 24.123], [0.042, 0.264, 22.737], [7.042, 2.793, 22.541], [0.192, 4.29, 18.823], [5.294, 7.998, 24.493], [5.292, 10.439, 24.547], [5.18, 4.609, 17.155], [3.54, 2.792, 22.54], [1.742, 5.56, 19.432], [3.542, 9.293, 24.123], [8.83, 9.411, 20.582], [7.04, 4.043, 24.125], [0.034, 2.972, 20.427], [5.301, 9.399, 20.688], [7.285, 6.93, 18.811], [3.542, 0.265, 22.733], [0.074, 1.645, 18.871], [8.79, 6.629, 23.023], [0.046, 8.043, 22.536], [3.47, 6.666, 19.05], [8.793, 1.638, 20.824], [0.042, 9.29, 24.124], [1.778, 1.602, 20.836], [3.543, 5.515, 22.736], [2.923, 4.101, 18.647], [5.289, 1.667, 20.873], [1.792, 6.629, 23.021], [0.086, 9.602, 18.776], [1.82, 9.351, 20.619], [5.25, 7.325, 17.253], [8.792, 7.998, 24.494], [8.792, 10.439, 24.552], [7.029, 3.097, 20.395], [8.828, 4.169, 20.575], [5.397, 6.889, 20.783], [0.043, 2.79, 22.543], [8.874, 0.324, 19.065], [0.046, 8.256, 20.402], [3.506, 3.039, 20.369], [7.004, 1.707, 18.898], [5.293, 1.379, 23.022], [3.543, 8.042, 22.538], [1.792, 5.188, 24.548], [5.292, 5.189, 24.55], [5.483, 5.806, 18.747], [1.792, 1.379, 23.025], [8.793, 2.748, 24.498], [9.136, 5.251, 16.915], [1.773, 4.174, 20.901], [8.788, 5.188, 24.551], [7.041, 5.515, 22.735], [1.783, 6.906, 20.968], [7.046, 8.043, 22.537], [1.792, 7.997, 24.492], [7.044, 0.267, 22.735], [1.793, 10.438, 24.55], [3.596, 8.2, 20.421], [0.041, 4.043, 24.127], [5.439, 0.48, 17.044], [8.773, 0.123, 16.986], [8.819, 6.87, 20.86], [8.794, 1.38, 23.026], [0.04, 5.515, 22.737], [7.015, 9.651, 18.87], [0.132, 6.839, 18.946], [8.355, 7.332, 15.508], [2.678, 8.206, 16.883], [1.875, 2.994, 16.823], [3.576, 9.572, 18.846], [4.129, 6.083, 15.815], [4.095, 0.094, 15.546], [6.781, 7.558, 12.949], [7.612, 0.986, 11.968], [6.534, 2.809, 16.774], [4.028, 2.678, 15.507], [3.558, 1.61, 18.915], [0.179, 10.115, 15.678], [6.915, 8.86, 16.512], [6.89, 10.147, 14.341], [5.208, 4.175, 20.23], [6.09, 3.633, 14.262]]}, "structure_after_r2SCAN": {"cell_angstrom": [10.5, 10.5, 30.0], "elements": "O O O O O O Si O O O O O Si Si O O Si O O Si O O Si Si O O O Si O Si Si O O O O O Si O O O Si O O Si Si Si O Si Si Si Si Si O O Si Si O O O O O Si O O Si O O O O O O O Hf O Hf Hf O Hf Hf Hf O Hf O O O O O O O Hf Hf O Hf Hf O O O O Hf O O O Hf O O O O Hf O O O O O Hf O O O Hf Hf Hf O Hf O O O Hf Hf O O O O O O O O O O Hf Hf O O O Hf O O O O Hg Ac O Hg Hg Hg O Ac O O Ac Ac O O O", "tags": "110111010000111101000011111101010110011010100010111110011111100110000001211121212222122121212111212211212112111221112111122221221122122221211122111111111111111111", "positions_angstrom": [[10.133, 2.123, 11.934], [3.321, 10.332, 13.791], [5.738, 10.232, 6.56], [7.693, 4.142, 18.764], [0.358, 6.101, 14.737], [3.998, 0.392, 11.117], [6.43, 6.566, 7.789], [2.468, 6.162, 13.228], [1.25, 0.537, 7.674], [0.655, 1.933, 5.553], [3.642, 8.702, 6.999], [6.142, 5.999, 9.31], [4.866, 3.098, 14.0], [5.14, 6.871, 10.295], [10.086, 1.249, 9.305], [4.854, 1.809, 13.034], [0.728, 7.141, 8.19], [2.262, 1.813, 9.682], [9.621, 7.134, 5.643], [8.644, 1.46, 8.528], [10.139, 5.967, 7.947], [3.02, 0.403, 5.881], [4.012, 5.783, 12.842], [8.013, 0.566, 13.465], [0.809, 8.611, 12.274], [8.764, 7.646, 12.545], [8.663, 4.692, 14.472], [1.53, 5.184, 14.127], [0.461, 9.756, 5.448], [9.417, 5.813, 15.445], [0.999, 1.764, 8.71], [4.368, 5.805, 11.285], [2.16, 6.698, 7.537], [0.921, 7.409, 9.778], [8.06, 3.622, 12.054], [4.944, 6.432, 7.074], [1.363, 0.512, 6.057], [8.064, 2.402, 9.752], [5.016, 6.598, 13.818], [7.773, 0.113, 8.302], [3.126, 0.417, 9.77], [8.379, 9.39, 6.131], [8.301, 2.043, 14.234], [7.14, 9.61, 7.188], [4.124, 10.233, 6.938], [3.674, 7.267, 7.709], [2.214, 1.786, 12.413], [10.28, 2.947, 6.538], [9.647, 8.901, 12.206], [7.917, 3.567, 13.643], [0.875, 8.798, 10.594], [8.598, 2.261, 11.294], [3.992, 4.21, 13.281], [0.056, 8.493, 7.594], [9.87, 8.713, 6.142], [3.563, 0.904, 12.587], [9.39, 10.117, 13.331], [9.811, 9.372, 10.636], [2.307, 4.642, 15.471], [0.928, 3.924, 13.315], [0.723, 1.57, 14.522], [9.252, 5.818, 6.591], [8.962, 2.128, 7.076], [5.789, 8.036, 11.123], [0.83, 2.318, 13.072], [9.746, 4.379, 5.947], [3.961, 7.389, 9.305], [6.796, 8.162, 7.852], [7.65, 5.815, 6.996], [4.055, 0.388, 8.432], [0.745, 3.134, 7.854], [2.022, 9.735, 9.993], [5.807, 6.355, 22.942], [2.326, -0.274, 16.911], [5.764, 0.14, 19.146], [9.41, 5.326, 18.964], [5.806, 2.471, 24.416], [7.566, 8.012, 20.336], [4.057, 3.767, 24.046], [2.306, -0.029, 19.195], [2.307, 2.472, 24.418], [7.558, 9.018, 24.043], [0.557, -0.012, 22.657], [7.557, 2.517, 22.461], [0.664, 4.061, 18.712], [5.81, 7.723, 24.414], [5.807, 10.163, 24.468], [5.899, 4.719, 17.071], [4.055, 2.516, 22.461], [2.242, 5.326, 19.318], [4.057, 9.018, 24.043], [9.292, 9.145, 20.49], [7.555, 3.767, 24.046], [0.546, 2.71, 20.333], [5.84, 9.163, 20.612], [7.567, 6.737, 18.685], [4.057, -0.011, 22.654], [0.698, 1.402, 18.712], [9.305, 6.353, 22.944], [0.56, 7.768, 22.457], [3.998, 6.458, 18.967], [9.346, 1.372, 20.696], [0.557, 9.015, 24.045], [2.281, 1.335, 20.782], [4.058, 5.24, 22.656], [3.461, 3.897, 18.502], [5.785, 1.428, 20.758], [2.307, 6.353, 22.941], [0.596, 9.365, 18.82], [2.32, 9.078, 20.632], [5.193, 7.457, 16.723], [9.308, 7.722, 24.414], [9.307, 10.164, 24.473], [7.586, 2.817, 20.344], [9.371, 3.913, 20.523], [5.868, 6.64, 20.768], [0.558, 2.515, 22.464], [9.381, 0.049, 18.944], [0.522, 7.987, 20.35], [3.976, 2.776, 20.279], [7.556, 1.509, 18.805], [5.808, 1.104, 22.943], [4.058, 7.766, 22.459], [2.307, 4.913, 24.469], [5.807, 4.913, 24.47], [5.926, 5.494, 18.85], [2.307, 1.103, 22.945], [9.308, 2.473, 24.418], [9.405, 5.085, 16.878], [2.276, 3.913, 20.756], [9.303, 4.913, 24.472], [7.556, 5.239, 22.656], [2.287, 6.626, 20.87], [7.561, 7.768, 22.458], [2.307, 7.722, 24.412], [7.56, -0.009, 22.655], [2.308, 10.163, 24.471], [4.113, 7.944, 20.392], [0.556, 3.767, 24.047], [5.929, 0.429, 16.992], [9.35, -0.173, 16.863], [9.292, 6.603, 20.723], [9.309, 1.105, 22.946], [0.555, 5.24, 22.658], [7.506, 9.466, 18.776], [0.637, 6.608, 18.839], [8.8, 7.283, 15.464], [3.659, 8.595, 16.681], [2.274, 2.608, 16.851], [4.095, 9.369, 18.902], [4.141, 5.601, 15.948], [4.75, 0.225, 15.271], [6.789, 7.353, 12.971], [7.75, 1.005, 11.928], [7.136, 2.767, 16.706], [4.442, 2.675, 15.497], [3.951, 1.375, 18.788], [0.579, 9.758, 15.263], [7.332, 8.763, 16.427], [6.991, 10.204, 14.308], [5.685, 3.916, 20.181], [6.381, 3.688, 14.145]]}, "run_times": ["melt and quench of 2 cells with the learned potential PET-MAD, 64 runs (162 atoms): 2,187 to 12,971 s each on 4 vCPUs (AMD EPYC, Intel Xeon).", "r²SCAN relaxation, 117 runs (162 atoms): 395 to 4,771 s each on 16 vCPUs (AMD EPYC, Intel Xeon).", "HSE06 single point (162 atoms): 1,364 s on 16 vCPUs (AMD EPYC)."]}